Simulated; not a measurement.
{"formula": "InGaTe3", "space_group": "Cc", "property": "Seebeck coefficient against doping and temperature", "of": {"carriers": "electrons"}, "method": {"name": "Boltzmann equation at a constant relaxation time, on HSE06's bands with spin–orbit coupling, as our own script fitted them to its levels and r²SCAN's", "program": "The DFT code and BoltzTraP2 26.3.1", "known_error": "In our tests on 16 doped crystals with gaps under 1 eV in r²SCAN, it missed 66 measured coefficients by 20 μV/K in the median, and nine in ten by under 70."}, "notes": ["Each mass is that of one parabolic band with as many electrons and the same conductivity or Seebeck coefficient.", "The values without an axis are for grains of all orientations side by side. In so low a symmetry the axes are the conductivity's principal ones, which are found anew at each doping and temperature.", "While one sign of carrier conducts, the coefficient depends on how the relaxation time changes with energy, and not on its length. The second set of values has scattering in proportion to the density of states, which in doped crystals missed measurements by more, nearly always falling short, and sometimes had the wrong sign.", "Doping only moves the Fermi level in the static crystal's bands, which is crude at 10²¹ per cm³. Phonon drag and polarons are left out, and whether the crystal can be so doped or so heated isn't calculated.", "The remaining notes are on the crystal's structure and ground state.", "Without spin–orbit coupling, a narrow gap in r²SCAN+rVV10 of a compound of Sb, Te, Hg or Tl can be too wide as well as too narrow.", "With spin–orbit coupling a gap in r²SCAN+rVV10 is usually too narrow, so it needn't be nearer the real one than the gap without."], "structure": {"cell": {"a": 7.439, "b": 12.891, "c": 7.454, "beta": 110.14}, "sites": [["In", "4a", 0, 0.0895, 0], ["Ga", "4a", 0.0264, 0.2515, 0.5003], ["Te", "4a", 0.1097, 0.4162, 0.3521], ["Te", "4a", 0.1444, 0.2715, 0.8813], ["Te", "4a", 0.18, 0.085, 0.4014]], "relaxed_in": "r²SCAN+rVV10", "starting_structure": "a calculated one, made by putting other elements into a structure from the Materials Project or the Crystallography Open Database and relaxing it with the learned potential PET-OMat"}, "values": {"net_doping_per_cm3": [1e+18, 1e+19, 1e+20, 1e+21], "seebeck_coefficient_microvolt_per_K": {"300 K": [-480, -288, -125, -42], "600 K": [-587, -390, -205, -79], "900 K": [-649, -454, -262, -109]}, "seebeck_coefficient_with_scattering_by_density_of_states_microvolt_per_K": {"300 K": [-397, -208, -77, -11], "600 K": [-508, -312, -137, -26], "900 K": [-564, -373, -185, -46]}, "seebeck_coefficient_by_axis_microvolt_per_K": {"best conducting": {"300 K": [-486, -294, -128, -41], "600 K": [-591, -394, -207, -77], "900 K": [-650, -455, -263, -106]}, "second": {"300 K": [-464, -273, -112, -47], "600 K": [-571, -375, -192, -81], "900 K": [-635, -442, -253, -108]}, "third": {"300 K": [-483, -291, -130, -43], "600 K": [-595, -399, -214, -86], "900 K": [-659, -465, -274, -122]}}, "conductivity_over_relaxation_time_1e18_per_ohm_m_s": {"300 K": [0.076, 0.77, 7.5, 57], "600 K": [0.072, 0.71, 6.9, 55], "900 K": [0.065, 0.65, 6.3, 52]}, "conductivity_over_relaxation_time_by_axis_1e18_per_ohm_m_s": {"best conducting": {"300 K": [0.14, 1.4, 14, 110], "600 K": [0.13, 1.3, 13, 110], "900 K": [0.12, 1.2, 12, 99]}, "second": {"300 K": [0.059, 0.58, 5.1, 32], "600 K": [0.048, 0.48, 4.4, 32], "900 K": [0.041, 0.41, 3.9, 30]}, "third": {"300 K": [0.033, 0.33, 3.3, 29], "600 K": [0.033, 0.32, 3.2, 28], "900 K": [0.031, 0.31, 3.0, 27]}}, "undoped_seebeck_coefficient_microvolt_per_K": {"600 K": -132, "900 K": -157}, "undoped_seebeck_coefficient_with_scattering_by_density_of_states_microvolt_per_K": {"600 K": 418, "900 K": 203}, "undoped_seebeck_coefficient_by_axis_microvolt_per_K": {"best conducting": {"600 K": -83, "900 K": -191}, "second": {"600 K": -338, "900 K": -162}, "third": {"600 K": 3, "900 K": -41}}, "undoped_conductivity_over_relaxation_time_1e18_per_ohm_m_s": {"600 K": 5.6e-05, "900 K": 0.005}, "undoped_conductivity_over_relaxation_time_by_axis_1e18_per_ohm_m_s": {"best conducting": {"600 K": 9.9e-05, "900 K": 0.0085}, "second": {"600 K": 4.2e-05, "900 K": 0.0039}, "third": {"600 K": 2.9e-05, "900 K": 0.0027}}, "undoped_carriers_of_each_sign_per_cm3": {"600 K": 420000000000000.0, "900 K": 4.4e+16}, "fermi_level_above_the_conduction_band_bottom_eV": {"300 K": [-0.07, -0.01, 0.08, 0.31], "600 K": [-0.21, -0.09, 0.05, 0.29], "900 K": [-0.38, -0.2, 0.0, 0.27]}, "conductivity_mass_in_electron_masses": {"300 K": [0.37, 0.37, 0.38, 0.5], "600 K": [0.39, 0.39, 0.41, 0.51], "900 K": [0.43, 0.43, 0.45, 0.54]}, "seebeck_mass_in_electron_masses": {"300 K": [0.9, 0.93, 1.0, 1.4], "600 K": [1.0, 1.0, 1.1, 1.4], "900 K": [1.1, 1.1, 1.2, 1.3]}, "highest_power_factor_over_relaxation_time_1e10_W_per_m_K2_s": {"300 K": 12, "600 K": 35, "900 K": 64}, "doping_at_that_power_factor_per_cm3": {"300 K": 9e+19, "600 K": 7e+20, "900 K": 7e+20}, "seebeck_coefficient_at_that_power_factor_microvolt_per_K": {"300 K": -129, "600 K": -94, "900 K": -130}, "with_a_coefficient_of_at_least_100_microvolt_per_K": {"highest_power_factor_over_relaxation_time_1e10_W_per_m_K2_s": {"600 K": 35}, "doping_at_that_power_factor_per_cm3": {"600 K": 6e+20}, "seebeck_coefficient_at_that_power_factor_microvolt_per_K": {"600 K": -102}}, "gap_of_these_bands_eV": 1.18}, "ground_state": {"method": "r²SCAN+rVV10", "program": "dft", "energy_above_hull_meV_per_atom": 3, "magnetic_order": "none"}, "notes_on_the_results": {"notes": ["The bands are r²SCAN's, corrected by a fit to HSE06's own levels at 38 k-points. Near the edges the fit misses a point that is left out of it by about 5 meV, on average.", "The bands have a gap of 1.18 eV, against a gap of 0.83 eV in r²SCAN with spin–orbit coupling.", "Within 0.3 eV of their bottom, the conduction bands have minima at a point near k = (0.35, 0.98, −0.35) (2 valleys), at Γ (one valley, 0.05 eV higher), at Γ (one valley, 0.19 eV higher), at a point near k = (0.57, 0.27, −0.53) (4 valleys, in one spin–orbit branch, 0.22 eV higher) and further off at other points. Here k is in the reciprocal axes of the conventional cell. Valleys with a barrier of under 15 meV between them count as one. Where the coupling parts the spins, a valley that is named for a point may lie beside it. Where two bands cross, the interpolation can make the crossing look like a valley.", "The sums count the calculated bands' states within 1.2 eV of the band edges, with BoltzTraP2's limit on the Fermi function's argument (fd._FD_XMAX) set to 60. For the second set, our script finds the mean squared velocity at each energy in bins of 0.005 meV, on up to eight randomly shifted k-meshes.", "BoltzTraP2 interpolated the bands from 462 k-points that symmetry leaves distinct, and misses further points near the edges by about 1 meV. As a check, the sums were repeated with those further points in the interpolation, with other random shifts. That changes the given tables of Seebeck coefficients and conductivities by 4% or less, with a coefficient's size taken as at least 86 μV/K and at most 500.", "The undoped values hang on the gap, and the coefficient above all on the assumption that electrons and holes have the same relaxation time. At 600 and 900 K the two sets disagree even in its sign, so the bands alone don't settle it. At 600 and 900 K they hold only for a perfect crystal, since a real one's defects can outnumber so few carriers. At 300 K so few carriers cross the gap that they aren't given.", "The highest power factor is sought among the dopings of 10¹⁷ to 10²¹ per cm³ that give the coefficient the carriers' own sign, and leave the Fermi level within 0.5 eV of the gap. At 600 K its coefficient is under 100 μV/K in size, so the carriers' own conduction of heat would leave a poor thermoelectric."]}, "run_times": {"this_property": ["r²SCAN single point, 2 runs (10 atoms): 10 s (3×3×3 k-mesh) and 31 s (5×5×5 k-mesh) on 4 vCPUs.", "r²SCAN single point with band energies (10 atoms, 3×3×3 k-mesh, bands at 77 k-points): 15 s on 16 vCPUs (AMD EPYC).", "r²SCAN single point with band energies (10 atoms, 3×3×3 k-mesh, bands at 24 k-points): 23 s on 4 vCPUs (AMD EPYC).", "r²SCAN+SOC single point with band energies, 10 runs (10 atoms, 3×3×3 k-mesh): from 14 s (bands at 4 k-points) to 63 s (bands at 88 k-points) on 16 vCPUs (AMD EPYC), summing to 6.7 min.", "Gaussian-process model of a hybrid's correction to the bands, 3 runs: 4 s each on 4 vCPUs (Intel Xeon), summing to 12 s.", "HSE06+SOC single point with band energies, 3 runs (10 atoms, 18 k-points, light settings): from 1.8 min (bands at 9 k-points) to 2.2 min (bands at 12 k-points) on 32 vCPUs (AMD EPYC), summing to 6.0 min.", "BoltzTraP2, band interpolation and Boltzmann transport, 2 runs (10 atoms, 16 bands): 57 s (462 irreducible k-points) and 63 s (498 irreducible k-points) on 4 vCPUs (Intel Xeon).", "BoltzTraP2, band interpolation and search for valleys (10 atoms, 16 bands, 462 irreducible k-points): 16 s on 4 vCPUs (Intel Xeon).", "Together these used 5.3 vCPU-hours."]}}